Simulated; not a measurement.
{"formula": "Ti2NbZn", "space_group": "I4/mmm", "property": "relaxed structure and formation energy", "method": {"name": "r²SCAN", "program": "dft", "known_error": "On alloys and other crystals with few anions or none in our tests, it missed measured formation enthalpies by 0.05 eV per atom and volumes by 1.5% on average. Its competing phases and elements may have used any of our builds. Put on one zero, their energies agreed within 0.13 meV per atom in nine of ten, but about one magnetic run in fifty ended in another state."}, "notes": ["A learned potential took the relaxation's first steps, and DFT finished it. No distortion of lower symmetry was looked for, except any that an order of spins or orbitals brings, so the crystal may be unstable against one.", "The hull is built from a list of measured and predicted phases of these elements, in the same method. Most of those were relaxed by a learned potential and then loosely by DFT, which in a few left the potential's cell as it was.", "In our tests the cohesive energies of 22 transition metals missed by 0.4 eV per atom on average, and a compound carries its elements' errors in proportion.", "The states at the Fermi level are averaged over about 0.1 eV.", "The formation energy is relative to ω-Ti (lower in r²SCAN than its usual form), bcc Nb and hcp Zn.", "Our list of phases has no other structure of this formula, so none was compared."], "caution": "Some of these results are doubtful; see the notes after them.", "structure": {"cell": {"a": 3.967, "c": 8.346}, "sites": [["Ti", "4d", 0, 0.5, 0.25], ["Nb", "2a", 0, 0, 0], ["Zn", "2b", 0, 0, 0.5]], "relaxed_in": "r²SCAN", "before_relaxation": {"source": "a calculated one, made by putting other elements into a structure from the Materials Project or the Crystallography Open Database and relaxing it with the learned potential PET-OMat", "space_group": "I4/mmm", "cell": {"a": 3.975, "c": 8.369}, "sites": [["Ti", "4d", 0, 0.5, 0.25], ["Nb", "2a", 0, 0, 0], ["Zn", "2b", 0, 0, 0.5]]}}, "values": {"formation_energy_eV_per_atom": -0.08, "energy_above_hull_meV_per_atom": 55, "cohesive_energy_eV_per_atom": 4.4, "band_gap_eV": 0.0, "states_at_fermi_level_per_eV_per_atom": 0.85, "unenhanced_sommerfeld_coefficient_mJ_per_K2_per_mol_of_atoms": 2.01, "density_g_per_cm3": 6.42, "volume_Å3_per_atom": 16.41, "magnetic_order": "ferromagnetic", "kind_of_order_is_decided_in_this_method": false, "net_moment_μB_per_formula_unit": 0.66, "dimensions_of_bonding": 3, "is_polar": false, "nearest_neighbours_Å": {"Nb–Zn": 2.8, "Ti–Ti": 2.8}, "neighbours": {"Ti": "4 Ti at 2.80 Å, 4 Nb at 2.88 Å and 4 Zn at 2.88 Å [cuboctahedron]", "Nb": "4 Zn at 2.80 Å and 8 Ti at 2.88 Å [cuboctahedron]", "Zn": "4 Nb at 2.80 Å and 8 Ti at 2.88 Å [cuboctahedron]"}, "shortest_distances_of_other_pairs_Å": {"Nb–Nb": 3.97, "Zn–Zn": 3.97}, "lowest_mixture_of_other_formulas": [{"formula": "Ti2Zn", "space_group": "I4/mmm", "share_of_atoms": 0.75, "formation_energy_eV_per_atom": -0.18, "structure_is_from": "the Materials Project"}, {"formula": "Nb", "share_of_atoms": 0.25}], "energy_above_that_mixture_meV_per_atom": 55}, "notes_on_the_results": {"notes": ["Another state ties with parallel spins, which are shown by convention.", "The magnetic order is undecided, since the lowest states are too close to rank with confidence. DFT often gives a metal weak moments that the real one lacks, so this one's may not be real."]}, "run_times": {"relaxation_and_ground_state": ["The learned potential PET-MAD, first guess at the structure, which DFT may not use (4 atoms): 19 s on 4 vCPUs (AMD EPYC).", "r²SCAN single point, 5 runs: from 4 s (4 atoms, 128 k-points, spin-polarised) to 15 s (8 atoms, 300 k-points, spin-polarised, light settings) on 4 vCPUs, summing to 48 s.", "r²SCAN single point (8 atoms, 1,600 k-points, spin-polarised): 15 s on 16 vCPUs (AMD EPYC).", "r²SCAN relaxation, 4 runs: from 12 s (4 atoms, 600 k-points, spin-polarised, 4 steps) to 3.3 min (4 atoms, 3,200 k-points, spin-polarised, 4 steps) on 4 vCPUs, summing to 4.5 min.", "r²SCAN single point, 5 runs (8 atoms, 300 k-points, spin-polarised, light settings): 27 to 70 s each on 4 vCPUs, summing to 3.9 min.", "r²SCAN single point with band energies (4 atoms, 3,200 k-points, bands at 278 k-points, spin-polarised): 25 s on 4 vCPUs (Intel Xeon 6975P-C).", "Together these used 44 vCPU-minutes."]}}